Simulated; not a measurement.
{"formula": "Fe2CoSi", "space_group": "F-43m", "property": "relaxed structure and ground state", "method": {"name": "vdW-DF2", "program": "VASP 6.6.1", "in_general": "The crystal is relaxed with density functional theory in VASP, a plane-wave PAW code, using vdW-DF2, a nonlocal van der Waals functional, with spin. DFT starts from a learned potential's guess (PET-MAD or PET-OMat) where that lies near the starting structure, and from the starting structure too where the guess goes far. A few collinear magnetic orders are tried wherever a moment survives, and the relaxation keeps the starting symmetry unless such an order lowers it. All this is at 0 K, for perfectly ordered crystals, without zero-point energy, spin–orbit coupling or a Hubbard U. VASP gives the energies, forces and stresses, and our own optimiser moves the atoms and the cell, with the stress corrected for the finite cutoff.", "caveats": ["This functional's exchange is a GGA's, which makes a magnetic insulator's gap far too narrow, or closes it. In our test rev-vdW-DF2 gave NiCl₂ 1.0 eV, where HSE06 gave 4.2."]}, "notes": ["This functional's exchange is a GGA's, which makes a magnetic insulator's gap far too narrow, or closes it. In our test rev-vdW-DF2 gave NiCl₂ 1.0 eV, where HSE06 gave 4.2."], "structure": {"cell": {"a": 5.716}, "sites": [["Fe", "4a", 0, 0, 0], ["Fe", "4c", 0.25, 0.25, 0.25], ["Co", "4b", 0.5, 0.5, 0.5], ["Si", "4d", 0.75, 0.75, 0.75]], "relaxed_in": "vdW-DF2", "starting_structure": "a calculated one from the Materials Project", "before_relaxation": {"space_group": "F-43m", "cell": {"a": 5.559}, "sites": [["Fe", "4a", 0, 0, 0], ["Fe", "4c", 0.25, 0.25, 0.25], ["Co", "4b", 0.5, 0.5, 0.5], ["Si", "4d", 0.75, 0.75, 0.75]]}}, "values": {"volume_Å3_per_atom": 11.68, "density_g_per_cm3": 7.07, "formation_energy_eV_per_atom": -0.161, "band_gap_eV": 0.0, "magnetic_order": "ferromagnetic", "net_spin_moment_μB_per_formula_unit": 4.99, "largest_atomic_spin_moment_μB": 2.64}, "notes_on_the_results": {"notes": ["Relaxed Fe₂CoSi: space group F-43m, 4 atoms in the primitive cell, 11.68 Å³ per atom, 7.07 g/cm³", "Neighbours: Fe1 has 4 Fe at 2.48 Å, 4 Si at 2.48 Å and 6 Co at 2.86 Å. Fe2 has 4 Co at 2.48 Å, 4 Fe at 2.48 Å and 6 Si at 2.86 Å. Co has 10 Fe (4 at 2.48 and 6 at 2.86 Å) and 4 Si at 2.48 Å. Si has 10 Fe (4 at 2.48 and 6 at 2.86 Å) and 4 Co at 2.48 Å.", "Formation energy: −0.161 eV per atom, from ferromagnetic bcc Fe (space group Im-3m), ferromagnetic hcp Co (space group P6_3/mmc) and Si (space group Fd-3m).", "Magnetism: ferromagnetic, with a net moment of 4.99 μB per formula unit (μ₀M = 1.246 T). The moments within atomic spheres, whose radii are about 0.4 of each atom's shortest bond and so grow with it, are Fe1 1.44, Fe2 2.64, Co 1.07, Si −0.04 μB.", "This is the lowest state found from 17 collinear starts. On the structure relaxed from parallel spins, rougher runs with fewer k-points give the states these energies in meV per Fe or Co atom, by the share of pairs that are opposed: parallel, 0; 1/4 of Fe1–Fe2 at 2.48 Å and 1/3 of Co–Fe1 at 2.86 Å, +95; 1/4 of Fe1–Fe2 at 2.48 Å and half of Co–Fe1 at 2.86 Å (0.8 μB on Co), +110. With each relaxed and with the full k-points, the best other state of short period lies 108 meV per Fe or Co atom higher. An order that turns over less often, as with two layers up and two down, or unevenly, as with one spin in four, lies closer to parallel spins, at +95 meV per Fe or Co atom in the rougher runs, but isn't counted as the best other state. The list leaves out further states, from +145 up.", "Band gap (vdW-DF2): none, so it is a metal. The density of states at the Fermi level, averaged over about 0.1 eV, is 0.35 per eV per atom. Its spin polarisation is 75%, in favour of the majority spin."]}, "run_times": {"this_calculation": ["The learned potential PET-OMat, first guess at the structure, which DFT may not use (4 atoms): 11 s on 4 vCPUs (AMD EPYC).", "VASP, vdW-DF2 single point, 20 runs: from 25 s (4 atoms, 5×5×5 k-mesh, spin-polarised, light settings) to 11 min (8 atoms, 256 k-points, spin-polarised, light settings) on 16 vCPUs, summing to 57 min.", "VASP, vdW-DF2 single point (16 atoms, 128 k-points, spin-polarised, light settings): 4.1 min on 32 vCPUs (AMD EPYC).", "The learned potential PET-OMat, finite-difference Hessian to precondition DFT's relaxation, 3 runs: from 9 s (8 atoms) to 12 s (4 atoms) on 4 vCPUs, summing to 32 s.", "VASP, vdW-DF2 relaxation, 4 runs (spin-polarised, 3 steps): from 3.0 min (4 atoms, 432 k-points) to 6.1 min (8 atoms, 242 k-points) on 16 vCPUs, summing to 17 min.", "VASP, vdW-DF2 single point with band energies (4 atoms, 13×13×13 k-mesh, bands at 96 k-points, spin-polarised): 1.9 min on 16 vCPUs (AMD EPYC).", "Together these used 23 vCPU-hours."]}}